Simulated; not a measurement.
{"formula": "C7H19IN2", "space_group": "P2_1", "property": "electric field gradients and quadrupole couplings", "method": {"name": "r²SCAN+rVV10", "program": "dft", "known_error": "In our tests on 74 crystals, 83 quadrupole couplings of various elements lay typically 10% from the measured ones, and within 25% four times in five, though small ones can be far off."}, "notes": ["The gradients are for atoms at rest. Vzz is the tensor's principal value of largest size. A coupling is the size of eQVzz/h, for the isotope's tabulated quadrupole moment Q (Stone, IAEA, INDC(NDS)-0833, 2021). A site's number counts its element's sites in the structure's order.", "Spin–orbit coupling is left out, which can move the gradients at and beside I. In our tests it moved some heavy elements' by next to nothing, and Bi's in Bi₂Se₃ by over half.", "Our tests had no ²H, and no ¹⁴N in a molecule. Where water or a CH₃, NH₃ or NH₄ group turns, a measured coupling is an average, and can be far smaller.", "The remaining notes are on the crystal's structure and ground state.", "In a crystal of molecules, the gap in r²SCAN+rVV10 was typically 35 to 45% narrower than by G₀W₀ in our tests.", "With spin–orbit coupling a gap in r²SCAN+rVV10 is usually too narrow, so it needn't be nearer the real one than the gap without."], "caution": "Some of these results are doubtful; see the notes after them.", "structure": {"cell": {"a": 5.43, "b": 18.203, "c": 5.395, "beta": 97.83}, "sites": [["C", "2a", 0.052, 0, 0.3009], ["C", "2a", 0.0922, 0.0627, 0.4891], ["C", "2a", 0.0984, 0.6425, 0.2013], ["C", "2a", 0.1402, 0.581, 0.3936], ["C", "2a", 0.2591, 0.9142, 0.0168], ["C", "2a", 0.2884, 0.9793, 0.1945], ["C", "2a", 0.3285, 0.659, 0.0797], ["H", "2a", -0.0197, 0.9525, 0.3937], ["H", "2a", 0.055, 0.1276, 0.9444], ["H", "2a", 0.038, 0.6924, 0.2898], ["H", "2a", 0.0937, 0.5149, 0.8524], ["H", "2a", 0.0227, 0.8469, 0.1994], ["H", "2a", 0.1114, 0.9229, 0.8608], ["H", "2a", 0.1577, 0.112, 0.4004], ["H", "2a", 0.1328, 0.7082, 0.7678], ["H", "2a", 0.2043, 0.5312, 0.3064], ["H", "2a", 0.2428, 0.0477, 0.6375], ["H", "2a", 0.2157, 0.7968, 0.0346], ["H", "2a", 0.2914, 0.5965, 0.5406], ["H", "2a", 0.3233, 0.8389, 0.3061], ["H", "2a", 0.3522, 0.0262, 0.0933], ["H", "2a", 0.3887, 0.6087, 0.9925], ["H", "2a", 0.429, 0.7297, 0.8087], ["H", "2a", 0.4375, 0.9672, 0.3476], ["H", "2a", 0.4311, 0.9031, 0.9396], ["H", "2a", 0.4812, 0.6759, 0.2224], ["N", "2a", 0.197, 0.846, 0.1464], ["N", "2a", 0.2802, 0.7193, 0.8998], ["I", "2a", 0.2627, 0.3132, 0.4318]], "relaxed_in": "r²SCAN+rVV10", "starting_structure": "a measured one from the Crystallography Open Database"}, "values": {"sites": {"C1": {"Vzz_1e21_V_per_m2": -0.55, "asymmetry": 0.4}, "C2": {"Vzz_1e21_V_per_m2": -0.32, "asymmetry": 0.1}, "C3": {"Vzz_1e21_V_per_m2": -0.46, "asymmetry": 0.21}, "C4": {"Vzz_1e21_V_per_m2": -0.33, "asymmetry": 0.06}, "C5": {"Vzz_1e21_V_per_m2": 3.66, "asymmetry": 0.19}, "C6": {"Vzz_1e21_V_per_m2": -0.52, "asymmetry": 0.99}, "C7": {"Vzz_1e21_V_per_m2": 2.32, "asymmetry": 0.3}, "H1": {"Vzz_1e21_V_per_m2": 2.62, "asymmetry": 0.04, "isotope": "2H", "quadrupole_coupling_size_MHz": 0.181, "highest_NQR_line_MHz": 0.137}, "H2": {"Vzz_1e21_V_per_m2": 2.7, "asymmetry": 0.03, "isotope": "2H", "quadrupole_coupling_size_MHz": 0.187, "highest_NQR_line_MHz": 0.142}, "H3": {"Vzz_1e21_V_per_m2": 2.65, "asymmetry": 0.03, "isotope": "2H", "quadrupole_coupling_size_MHz": 0.183, "highest_NQR_line_MHz": 0.139}, "H4": {"Vzz_1e21_V_per_m2": 2.72, "asymmetry": 0.03, "isotope": "2H", "quadrupole_coupling_size_MHz": 0.188, "highest_NQR_line_MHz": 0.142}, "H5": {"Vzz_1e21_V_per_m2": 3.12, "asymmetry": 0.05, "isotope": "2H", "quadrupole_coupling_size_MHz": 0.215, "highest_NQR_line_MHz": 0.164}, "H6": {"Vzz_1e21_V_per_m2": 2.66, "asymmetry": 0.06, "isotope": "2H", "quadrupole_coupling_size_MHz": 0.184, "highest_NQR_line_MHz": 0.141}, "H7": {"Vzz_1e21_V_per_m2": 2.67, "asymmetry": 0.02, "isotope": "2H", "quadrupole_coupling_size_MHz": 0.185, "highest_NQR_line_MHz": 0.139}, "H8": {"Vzz_1e21_V_per_m2": 3.56, "asymmetry": 0.13, "isotope": "2H", "quadrupole_coupling_size_MHz": 0.246, "highest_NQR_line_MHz": 0.193}, "H9": {"Vzz_1e21_V_per_m2": 2.68, "asymmetry": 0.02, "isotope": "2H", "quadrupole_coupling_size_MHz": 0.185, "highest_NQR_line_MHz": 0.14}, "H10": {"Vzz_1e21_V_per_m2": 2.71, "asymmetry": 0.03, "isotope": "2H", "quadrupole_coupling_size_MHz": 0.187, "highest_NQR_line_MHz": 0.142}, "H11": {"Vzz_1e21_V_per_m2": 1.22, "asymmetry": 0.09, "isotope": "2H", "quadrupole_coupling_size_MHz": 0.085, "highest_NQR_line_MHz": 0.065}, "H12": {"Vzz_1e21_V_per_m2": 2.71, "asymmetry": 0.02, "isotope": "2H", "quadrupole_coupling_size_MHz": 0.187, "highest_NQR_line_MHz": 0.141}, "H13": {"Vzz_1e21_V_per_m2": 2.83, "asymmetry": 0.05, "isotope": "2H", "quadrupole_coupling_size_MHz": 0.196, "highest_NQR_line_MHz": 0.149}, "H14": {"Vzz_1e21_V_per_m2": 2.75, "asymmetry": 0.03, "isotope": "2H", "quadrupole_coupling_size_MHz": 0.19, "highest_NQR_line_MHz": 0.144}, "H15": {"Vzz_1e21_V_per_m2": 2.66, "asymmetry": 0.04, "isotope": "2H", "quadrupole_coupling_size_MHz": 0.184, "highest_NQR_line_MHz": 0.14}, "H16": {"Vzz_1e21_V_per_m2": 3.39, "asymmetry": 0.13, "isotope": "2H", "quadrupole_coupling_size_MHz": 0.234, "highest_NQR_line_MHz": 0.183}, "H17": {"Vzz_1e21_V_per_m2": 2.65, "asymmetry": 0.02, "isotope": "2H", "quadrupole_coupling_size_MHz": 0.183, "highest_NQR_line_MHz": 0.138}, "H18": {"Vzz_1e21_V_per_m2": 2.63, "asymmetry": 0.08, "isotope": "2H", "quadrupole_coupling_size_MHz": 0.182, "highest_NQR_line_MHz": 0.14}, "H19": {"Vzz_1e21_V_per_m2": 2.63, "asymmetry": 0.05, "isotope": "2H", "quadrupole_coupling_size_MHz": 0.182, "highest_NQR_line_MHz": 0.138}, "N1": {"Vzz_1e21_V_per_m2": -3.05, "asymmetry": 0.72, "isotope": "14N", "quadrupole_coupling_size_MHz": 1.51, "highest_NQR_line_MHz": 1.4}, "N2": {"Vzz_1e21_V_per_m2": -8.12, "asymmetry": 0.27, "isotope": "14N", "quadrupole_coupling_size_MHz": 4.01, "highest_NQR_line_MHz": 3.28}, "I": {"Vzz_1e21_V_per_m2": -2.8, "asymmetry": 0.87, "Vzz_axis": "at 71° to the line to its nearest atom, an H", "isotope": "127I", "quadrupole_coupling_size_MHz": 46.6, "highest_NQR_line_MHz": 12.6}}}, "ground_state": {"method": "r²SCAN+rVV10", "program": "dft", "energy_above_hull_meV_per_atom": 52, "magnetic_order": "none"}, "notes_on_the_results": {"notes": ["By Löwdin's projections, I's p orbital along the axis of Vzz holds 1.93 electrons, and the two across it 1.89 each on average. These counts move charge from anions to cations, so they compare only between sites with like neighbours, and to about 0.03 electron. In our tests an imbalance of under 0.2 electron followed the gradient poorly.", "Where the asymmetry is near 1, Vzz's sign and axis say little.", "The remaining notes are on the crystal's structure and ground state.", "Its volume ends 7% smaller than in the measured structure from which it began. The calculation leaves out thermal and zero-point expansion."]}, "run_times": {"this_property": ["r²SCAN+rVV10 single point with electric field gradients (58 atoms, 72 k-points): 28 s on 16 vCPUs (AMD EPYC).", "r²SCAN+rVV10 single point (58 atoms, 72 k-points): 24 s on 16 vCPUs (AMD EPYC).", "Together these used 14 vCPU-minutes."]}}